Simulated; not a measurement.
{"formula": "Cs3Pb2CdCl9", "space_group": "P-3m1", "property": "refractive index and optical absorption", "method": {"name": "r²SCAN with spin–orbit coupling, by independent particles, with the shift that would give HSE06's gap without the coupling, and without excitons, local fields or phonons", "program": "dft", "known_error": "In our tests it missed 15 measured gaps of compounds of Tl, Pb or Bi by 0.4 eV on average, mostly too low, and eight refractive indices were 4% too high."}, "notes": ["Each transition is smeared by 0.1 eV, which limits how well an onset is placed.", "In our tests on five halides of Tl or Pb, HSE06's gap with the coupling was 0.4 to 1.0 eV narrower than the measured one.", "The remaining notes are on the crystal's structure and ground state.", "Without spin–orbit coupling, the gap in r²SCAN+rVV10 of a halide of Tl or Pb is typically about 10% too narrow.", "With spin–orbit coupling a gap in r²SCAN+rVV10 is usually too narrow, so it needn't be nearer the real one than the gap without."], "values": {"refractive_index_at_long_wavelengths": 1.9, "electronic_permittivity": 3.61, "refractive_index_at_589_nm": 1.99, "birefringence_at_long_wavelengths": 0.002, "birefringence_at_589_nm": 0.004, "abbe_number": 12, "onset_of_direct_absorption_at_1_per_μm_eV": 3.29, "onset_above_band_gap_eV": 0.21, "onset_of_direct_absorption_at_10_per_μm_eV": 3.43, "direct_absorption_at_589_nm_per_μm": 0, "efficiency_of_an_ideal_solar_cell_0.5_μm_thick_by_direct_absorption_percent": 2.2}, "structure": {"cell": {"a": 7.755, "c": 9.497}, "sites": [["Cs", "1a", 0, 0, 0], ["Cs", "2d", "1/3", "2/3", 0.3371], ["Pb", "2d", "1/3", "2/3", 0.8227], ["Cd", "1b", 0, 0, 0.5], ["Cl", "3e", 0.5, 0, 0], ["Cl", "6i", 0.1582, 0.8418, 0.6581]], "relaxed_in": "r²SCAN+rVV10", "starting_structure": "a calculated one from the Alexandria database"}, "ground_state": {"method": "r²SCAN+rVV10", "program": "dft", "energy_above_hull_meV_per_atom": 17, "magnetic_order": "none"}, "notes_on_the_results": {"notes": ["Every transition is moved up by 0.43 eV, which without the coupling would make the least direct gap 3.81 eV, as in HSE06. The coupling narrows r²SCAN's least direct gap by 0.52 eV, to 2.86 eV, which the shift makes 3.29 eV. It narrows r²SCAN's band gap by 0.52 eV, and the same change turns the 3.60 eV in HSE06 into 3.08 eV.", "Up to 10 eV, the mean ε₂, smoothed by 0.1 eV, has peaks of 2.5 at 3.7 eV, 3.7 at 5.1 eV, 2.7 at 6.0 eV and 3.4 at 9.7 eV.", "Sunlight (AM1.5G) offers 1.5 mA/cm² above the band gap of 3.08 eV, of which a film 500 nm thick on a mirror, with no reflection at its front, absorbs 0.8 by direct transitions. With only the radiative loss of a perfect absorber with that gap, a film's efficiency would be 2.2%.", "Without the coupling, by the same functional and shift, absorption would reach 1 per μm at 3.81 eV, which is 0.21 eV above its band gap of 3.60 eV; the index at 589 nm would be 1.93; the Abbe number would be 17.6; a film's efficiency would be 0.2%."]}, "run_times": {"this_property": ["r²SCAN single point, 2 runs (15 atoms): 12 s (18 k-points) and 25 s (100 k-points) on 4 vCPUs (Intel Xeon).", "r²SCAN single point with band energies (15 atoms, 18 k-points, bands at 45 k-points): 12 s on 16 vCPUs (Intel Xeon).", "r²SCAN single point with band energies, 3 runs (15 atoms, 18 k-points): from 25 s (bands at 21 k-points) to 29 s (bands at 27 k-points) on 4 vCPUs (Intel Xeon), summing to 80 s.", "HSE06 single point with band energies (15 atoms, 18 k-points, bands at 4 k-points): 14 s on 16 vCPUs (AMD EPYC).", "r²SCAN+SOC single point with band energies (15 atoms, 18 k-points, with a search for the band edges over many further k-points): 10 s on 16 vCPUs (AMD EPYC).", "r²SCAN+SOC single point with independent-particle optics (15 atoms, 4×4×4 k-mesh, 12×12×12 k-mesh for the optics, 310 bands): 12 min on 16 vCPUs (Intel Xeon).", "r²SCAN single point with independent-particle optics (15 atoms, 4×4×4 k-mesh, 12×12×12 k-mesh for the optics, 155 bands): 94 s on 16 vCPUs (Intel Xeon).", "r²SCAN single point with independent-particle optics (15 atoms, 36 k-points, 155 bands, k·p interpolation between the k-points): 71 s on 4 vCPUs (Intel Xeon).", "Together these used 3.9 vCPU-hours."]}}